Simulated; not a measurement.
{"formula": "SrSc2O4", "space_group": "Pnma", "property": "point defect", "of": {"defect": "Mg on Sc's site", "site": ["Sc", "4c", 0.0697, 0.25, 0.39]}, "method": {"name": "r²SCAN supercell at one k-point, searched from several starting structures in PBEsol, relaxed in VASP, given its energies by single points in our DFT code, corrected for its size, and set against HSE06's band edges", "program": "VASP 6.6.1 for the supercells' structures, with our DFT code for their energies, our DFT code for the band edges and the permittivity, and pydefect 0.10.1 for the correction", "known_error": "Twenty-four acceptors' levels were 0.26 eV from measured ones on average, and mostly too deep, and localised holes were up to 0.8 eV too deep; formation energies were 0.5 eV off for Schottky and Frenkel pairs, nearly all in halides, and a like calculation of neutral oxygen vacancies was 0.8 eV off. All those tests but the oxygen vacancies' had VASP's energies for the supercells, and not our DFT code's. The cells weren't relaxed again in our DFT code, which would usually change the energies only slightly. A capture's relaxation and emission peak are more sensitive to that."}, "notes": ["The remaining notes are on the crystal's structure and ground state.", "The gap in r²SCAN is typically 20 to 30% too narrow, by our tests."], "caution": "Some of these results are doubtful; see the notes after them.", "values": {"host_band_gap_eV": 5.15, "stable_charges": null, "transition_levels": [{"charges": "+1/0", "above_valence_band_eV": null, "below_conduction_band_eV": null}, {"charges": "0/-1", "above_valence_band_eV": null, "below_conduction_band_eV": null}], "formation_energy_with_fermi_level_at_valence_band_top_eV": {"+1": null, "0": 1.57, "-1": 2.49}, "formation_energy_with_fermi_level_in_mid_gap_eV": -0.09, "growth_for_these_energies": {"favours_the_defect": "most", "chemical_potentials_from_elements_at_0_K_eV": {"Mg": -4.85, "Sc": -8.14}, "in_equilibrium_with": ["O₂ gas at 1000 K and 1 bar", "solid SrO from the Materials Project", "solid MgO from the Materials Project"]}, "unpaired_electrons": {"+1": null, "0": 1, "-1": 0}, "capture_of_a_carrier": {"charge_before": 0, "captures": "electron", "zero_phonon_line_eV": 4.24, "relaxation_energy_eV": 1.24, "mean_phonon_energy_meV": 58, "huang_rhys_factor": 21.2, "classical_barrier_to_nonradiative_capture_eV": 1.81, "emission_peak_if_radiative_eV": 3.0, "emission_width_at_300_K_eV": 0.7}}, "structure": {"cell": {"a": 9.696, "b": 3.186, "c": 11.295}, "sites": [["Sr", "4c", 0.2447, 0.25, 0.1537], ["Sc", "4c", 0.0697, 0.25, 0.39], ["Sc", "4c", 0.0787, 0.25, 0.8939], ["O", "4c", 0.0745, 0.25, 0.5737], ["O", "4c", 0.2925, 0.25, 0.8403], ["O", "4c", 0.3835, 0.25, 0.5205], ["O", "4c", 0.4782, 0.25, 0.2834]], "relaxed_in": "r²SCAN", "starting_structure": "a calculated one from the Alexandria database"}, "ground_state": {"method": "r²SCAN", "program": "our DFT code", "energy_above_hull_meV_per_atom": 0, "magnetic_order": "none"}, "notes_on_the_results": {"notes": ["Charges from +1 to −1 were calculated, in a supercell of 84 atoms whose images lie 9.6 Å apart. There, at one mean-value k-point, away from Γ, VASP relaxed ten defect structures with PBEsol, and then, with r²SCAN, the best at each charge that the defect held. A relaxation stops, often at its first step in the second functional, once it is predicted to gain under 4 meV more in the first or 8 meV in the second, and that gain is counted. One that runs out of steps may have up to 50 meV left. The size correction (after Kumagai and Oba) uses a static permittivity of 16 to 21 by axis. Of two sites it is on the one that is lowest at a charge of −1, by 0.17 eV in PBEsol. Its other charges were started only there, and on another site its levels may differ.", "Aligned by the mean electrostatic potential, HSE06's valence-band top lies 0.71 eV below r²SCAN's, and its conduction-band bottom 0.43 eV above r²SCAN's, whose gap is 4.01 eV with the supercell's settings. Unless it is said below, a deep level stays put while those edges move, so its depth changes by that edge's shift.", "The formation energies and levels are from single points in our DFT code with r²SCAN, at the same k-point, on the structures that VASP relaxed: the perfect cell's and the defect's at charges of +1 and −1, and also as the trapped hole distorts it. The elements' energies are our DFT code's too, as the chemical potentials are. The structures, the spins, the orbitals that decide which states count and the relaxation that follows a capture are VASP's. So are r²SCAN's own gap and band edges above, and the energy by which the perfect crystal traps a carrier, which therefore compares only roughly with the energies here.", "The level (+1/0) isn't settled, since if the localised hole comes out too deep, it comes out too near the valence band. At the level (0/−1) the hole is localised on a pair of O that were 2.75 Å apart. Its energy is taken from the orbital that it empties, in the distorted cell with that orbital filled, since r²SCAN would spread it out, and moves with the valence-band top from r²SCAN to HSE06.", "At a charge of −1, it has 6 O at 2.08 to 2.20 Å, where Sc had 6 O at 2.08 to 2.16 Å. At a charge of +1, it has 6 O at 1.98 to 2.21 Å, where Sc had 6 O at 2.08 to 2.16 Å, and lies 0.3 Å off the site, and two O have formed a bond of 1.54 Å. At a charge of 0 the defect has the localised hole. It is shared by two O, which close from 2.75 to 2.41 Å and hold 49% and 34% of its orbital.", "At a charge of 0 the defect can capture an electron from the conduction-band bottom, which frees 4.24 eV. The atoms then move, by 2.0 amu^½ Å in mass-weighted distance, and give 1.24 eV to phonons, so the emission peaks at 3.00 eV. Of that relaxation, 0.33 eV is the correction for the cell's size, mostly for the ions' polarisation beyond it. The motion and its forces are only those within the cell. By the forces that set off that motion, the phonons' mean energy is 58 meV, and so the Huang–Rhys factor is 21. That makes the band 0.63 eV wide at half its height in the cold, and 0.70 eV at 300 K. The two states' parabolas cross 1.8 eV up, which is the classical barrier to capture without light. Any error in HSE06's gap passes into these energies. Stiff modes rule the phonons' mean energy, so the Huang–Rhys factor is a lower bound. In our tests in GaN, this method's emission peaks were 0.15 to 0.9 eV too low.", "By this method a hole also traps itself in the perfect crystal, by 0.41 eV, so no more than the rest of its depth binds it to the defect.", "O₂ is taken as no richer than at 1000 K and 1 bar, and all else is at 0 K. With the Fermi level less than 2.67 eV below the conduction-band bottom its energy is below zero, so it would form until it had pushed the Fermi level back.", "The charge 0 is stable by only 0.27 eV, which is within this method's error, so it may not be stable at all. This Mg has no valence electron left to give once the defect's charge is −1, so at +1 the further holes are on the host's atoms. Only the nearest neighbours are listed, so longer bonds may be left out. HSE06 often makes so wide a gap too narrow, by a few tenths of an eV or, in the widest, by over 2 eV, so levels may lie further from one edge or both than is given, and one just inside the true gap may be missed. The edges' error also passes into the formation energies of charged states, and of those with a shallow or localised carrier.", "With two or more holes, this defect may have a lower structure than the search found, since two O atoms can then bond, and not every pair was tried. So the values that this is likeliest to change aren't given, and the others are for the structures that were found.", "The remaining notes are on the crystal's structure and ground state.", "Only estimates put some other structures of this formula higher, so one may still be lower. They rest partly on a stored DFT result in ABINIT's r²SCAN, shifted by a fit to the scale of our DFT code's r²SCAN, and partly on a structure that a learned potential relaxed, and DFT didn't."]}, "run_times": {"this_property": ["Our DFT code, r²SCAN single point (28 atoms, 24 k-points): 12 s on 4 vCPUs (AMD EPYC).", "Our DFT code, HSE06 single point with band energies (28 atoms, 24 k-points, bands at 1 k-point): 1.9 min on 16 vCPUs (AMD EPYC).", "Our DFT code, r²SCAN single point with band energies (28 atoms, 81 k-points, bands at 4 k-points): 7 s on 16 vCPUs (AMD EPYC).", "Our DFT code, r²SCAN DFPT Γ-point phonons, permittivity and Born charges with their ground state (28 atoms, 24 k-points, further k-points of its own for the field's response): 60 s on 16 vCPUs (AMD EPYC).", "pydefect, finite-size charge corrections, 18 runs: 2 to 5 s each on 4 vCPUs (AMD EPYC), summing to 54 s.", "Our DFT code, r²SCAN single point, 4 runs (84 atoms, 1 k-point): from 65 s to 75 s (both of those: charged cell) on 4 vCPUs (Intel Xeon), summing to 4.6 min.", "Our DFT code, r²SCAN single point with band energies (28 atoms, 81 k-points, bands at 13 k-points): 45 s on 4 vCPUs (Intel Xeon).", "Its runs, timed or not, include those on the perfect crystal, and any on an element, but not those behind its hull of competing phases."]}}